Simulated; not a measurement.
{"formula": "YInF6", "space_group": "Fm-3m", "property": "point defect", "of": {"defect": "F vacancy"}, "method": {"name": "HSE06 supercell at one k-point, with the atoms held where r²SCAN left them after a search in PBEsol, and corrected for its size", "program": "VASP 6.6.1, with our DFT code for the band gap and the permittivities, and pydefect 0.10.1 for the correction", "known_error": "Seven anion vacancies' levels were 0.5 eV from measured ones on average."}, "notes": ["Charges from +1 to −1 were calculated, in a supercell of 48 atoms whose images lie 10.4 Å apart. There, at one mean-value k-point, away from Γ, VASP relaxed eight defect structures with PBEsol, and then, with r²SCAN, the best at each charge that the defect held. A relaxation stops, often at its first step in the second functional, once it is predicted to gain under 4 meV more in the first or 8 meV in the second, and that gain is counted. One that runs out of steps may have up to 50 meV left. The size correction (after Kumagai and Oba) uses a static permittivity of 5.5.", "Only the nearest neighbours are listed, so longer bonds may be left out.", "The remaining notes are on the crystal's structure and ground state.", "The gap of a halide in r²SCAN is typically 25 to 35% too narrow, by our tests."], "caution": "Some of these results are doubtful; see the notes after them.", "structure": {"cell": {"a": 8.488}, "sites": [["Y", "4a", 0, 0, 0], ["In", "4b", 0.5, 0.5, 0.5], ["F", "24e", 0.2558, 0, 0]], "relaxed_in": "r²SCAN", "starting_structure": "a calculated one from the Alexandria database"}, "values": {"host_band_gap_eV": 8.29, "stable_charges": [1, 0, -1], "transition_levels": [{"charges": "+1/0", "above_valence_band_eV": 6.03, "below_conduction_band_eV": 2.27}, {"charges": "0/-1", "above_valence_band_eV": 6.33, "below_conduction_band_eV": 1.96}]}, "ground_state": {"method": "r²SCAN", "program": "our DFT code", "energy_above_hull_meV_per_atom": 53, "magnetic_order": "none"}, "notes_on_the_results": {"notes": ["VASP then ran HSE06 on three of the defect's structures and on the perfect cell, with the atoms held. Those are the states that were stable in r²SCAN or might become so, and the hybrid hasn't tested any other charge. The valence-band top is the perfect cell's highest level, moved by r²SCAN's step from its k-point to the true top, and the gap of 8.3 eV is HSE06's by our DFT code.", "As the Fermi level rises through the gap, the defect's charge goes from +1 to 0, then −1. (+1/0) lies 6.03 eV above the valence-band top and 2.27 eV below the conduction-band bottom. (0/−1) lies 6.33 eV above the valence-band top and 1.96 eV below the conduction-band bottom.", "Counting from the valence-band top, the study from r²SCAN's energies, in the same gap, has (+1/0) at 5.89 eV; (0/−1) at 6.29 eV.", "At a charge of +1, its nearest In (at first 2.07 Å away) moves about 0.15 Å outwards, and its nearest Y (at first 2.17 Å away) moves about 0.15 Å outwards. At a charge of 0, with one unpaired electron and 63% of the atoms' spin on one In, its nearest In (at first 2.07 Å away) moves about 0.3 Å inwards, and its nearest Y (at first 2.17 Å away) moves about 0.15 Å outwards. At a charge of −1, one In atom nearby moves 1.0 Å towards the site, and then has 4 F at 2.27 Å.", "HSE06 often makes so wide a gap too narrow, by a few tenths of an eV or, in the widest, by over 2 eV, so levels may lie further from one edge or both than is given, and one just inside the true gap may be missed."]}, "run_times": {"this_property": ["Our DFT code, r²SCAN single point (8 atoms, 4×4×4 k-mesh): 7 s on 4 vCPUs (Intel Xeon).", "Our DFT code, HSE06 single point (8 atoms, 3×3×3 k-mesh): 4 s on 16 vCPUs (AMD EPYC).", "Our DFT code, r²SCAN single point with band energies (8 atoms, 5×5×5 k-mesh, bands at 4 k-points): 8 s on 4 vCPUs (Intel Xeon).", "Our DFT code, r²SCAN DFPT Γ-point phonons, permittivity and Born charges with their ground state (8 atoms, 4×4×4 k-mesh, further k-points of its own for the field's response): 26 s on 4 vCPUs (AMD EPYC).", "pydefect, finite-size charge corrections, 9 runs: 2 to 3 s each on 4 vCPUs, summing to 24 s.", "Its runs, timed or not, include those on the perfect crystal, and the semilocal search for the defect's structures."]}}